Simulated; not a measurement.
{"formula": "YZr2Fe9", "space_group": "R-3m", "property": "orbital make-up of the electronic states", "method": {"name": "r²SCAN, with Löwdin's projections of the states", "program": "our DFT code", "known_error": "In our tests on 61 crystals, our DFT code and VASP agreed within 0.05 eV on a centre and 1 point on a share nine times in ten, but another choice of orbitals often changes a share by 10 to 60% of itself, and typically moves a centre by 0.1 eV, or by 0.3 for an early metal's d and 0.7 for a metal's p."}, "notes": ["Our DFT code projects the states on free atoms' orbitals, made orthogonal by Löwdin's method, and our own script averages over energy, so counts and shares are approximate.", "A shell's centre is the mean energy of the middle 80% of its filled states, over all its element's atoms, and its marks are the means around their 10% and 90% points. Its count includes its share of the bonds, so a formally empty shell has one too.", "Energies are from the Fermi level, and states are counted down to −12 eV, or −17 for Y 4d and Zr 4d. A shell may have gaps between its marks, so its centre is a mean and needn't be a level. Weight in a distant band can pull a mark far out, and the centre too.", "Densities of states are of both spins, and are converged to about 5%, except beside narrow peaks and in dips. Those at the Fermi level are averaged over about 0.1 eV, so beside a steep edge they take in its tail.", "The rest of the states lies in shells that aren't named, such as most elements' outer s, or in no orbital, as between the atoms. Most metals' empty p shells aren't projected on, so their neighbours' counts and shares take in part of that weight.", "The d shell of Y is wide enough to take in part of the neighbours' states, so its weight in the filled states and at the Fermi level can be too high.", "The remaining notes are on the crystal's structure and ground state.", "r²SCAN can give a metal moments that are too large, or that the real one lacks, and can choose the wrong order."], "values": {"filled_shells": {"Y 4d": {"electrons_per_atom": 2.4, "centre_eV": -2.29, "lower_mark_eV": -4.6, "upper_mark_eV": -0.5}, "Zr 4d": {"electrons_per_atom": 3.1, "centre_eV": -2.18, "lower_mark_eV": -4.2, "upper_mark_eV": -0.7}, "Fe 3d": {"electrons_per_atom": 6.8, "centre_eV": -2.35, "lower_mark_eV": -4.1, "upper_mark_eV": -0.8}}, "states_at_the_fermi_level_per_eV_per_atom": 0.49, "mean_states_per_eV_per_atom_in_ranges_from_the_fermi_level": {"−1.5 to 0 eV": 1.33, "−0.3 to 0 eV": 0.55, "0 to 0.3 eV": 0.45, "0 to 1.5 eV": 0.79}, "shares_at_the_fermi_level_percent": {"Fe 3d": 59, "Zr 4d": 13, "Y 4d": 6, "the rest": 22}, "states_at_the_fermi_level_per_eV_per_atom_of_its_element": {"Y 4d": 0.35, "Zr 4d": 0.38, "Fe 3d": 0.39}}, "structure": {"cell": {"a": 5.041, "c": 24.062}, "sites": [["Y", "3a", 0, 0, 0], ["Zr", "6c", 0, 0, 0.1428], ["Fe", "3b", 0, 0, 0.5], ["Fe", "6c", 0, 0, 0.3329], ["Fe", "18h", 0.166, 0.834, 0.2496]], "relaxed_in": "r²SCAN", "starting_structure": "a calculated one from the Alexandria database"}, "ground_state": {"method": "r²SCAN", "program": "our DFT code", "energy_above_hull_meV_per_atom": 0, "magnetic_order": "ferrimagnetic"}, "notes_on_the_results": {"notes": ["Within 1.5 eV of the Fermi level the density of states, per eV and atom and averaged over about 0.1 eV, is highest (1.98) at −0.85 eV. Within 1.5 eV of the Fermi level it is lowest (0.44) at +0.20 eV."]}, "run_times": {"this_property": ["Our DFT code, r²SCAN single point with density of states (12 atoms, 8×8×8 k-mesh, 15×15×15 k-mesh for the density of states, spin-polarised): 84 s on 16 vCPUs (AMD EPYC)."]}}